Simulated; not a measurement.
{"formula": "ZrO", "space_group": "P-62m", "property": "Seebeck coefficient against doping and temperature", "of": {"carriers": "electrons"}, "method": {"name": "Boltzmann equation at a constant relaxation time, on HSE06's bands with spin–orbit coupling, as our own script fitted them to its levels and r²SCAN's", "program": "The DFT code and BoltzTraP2 26.3.1", "known_error": "In our tests on five undoped semimetals at 300 K, it had the wrong sign in two, and missed the measured coefficients by 8 to 79 μV/K, while it gave another, Fe₂VAl, a false gap of about 1 eV. Our only test on a doped crystal whose bands overlap by over 0.1 eV in r²SCAN was Cu₃SbSe₄, which is really a semiconductor, and there it missed measured coefficients by up to 370 μV/K."}, "notes": ["BoltzTraP2 interpolated the bands from 181 k-points that symmetry leaves distinct, and misses further points near the edges by about 1 meV.", "Each mass is that of one parabolic band with as many electrons and the same conductivity or Seebeck coefficient. Those are of the electrons alone, and count the undoped crystal's own among them.", "The values without an axis are for grains of all orientations side by side.", "While one sign of carrier conducts, the coefficient depends on how the relaxation time changes with energy, and not on its length. The second set of values has scattering in proportion to the density of states, which in doped crystals missed measurements by more, nearly always falling short, and sometimes had the wrong sign. Among undoped semimetals it had the measured sign in CoSi, NbP, NbAs and TaAs, but on r²SCAN's bands not in Fe₂VAl.", "Doping only moves the Fermi level in the static crystal's bands, which is crude at 10²¹ per cm³. Phonon drag and polarons are left out, and whether the crystal can be so doped or so heated isn't calculated."], "caution": "Some of these results are doubtful; see the notes after them.", "values": {"net_doping_per_cm3": [1e+18, 1e+19, 1e+20, 1e+21], "seebeck_coefficient_microvolt_per_K": {"300 K": [-12, -25, -25, null], "600 K": [-23, -33, -49, null], "900 K": [-27, -34, -64, null]}, "seebeck_coefficient_with_scattering_by_density_of_states_microvolt_per_K": {"300 K": [-87, -68, -3, null], "600 K": [-69, -61, -9, null], "900 K": [-61, -57, -18, null]}, "seebeck_coefficient_by_axis_microvolt_per_K": {"a": {"300 K": [-47, -48, -24, null], "600 K": [-69, -70, -47, null], "900 K": [-78, -78, -67, null]}, "c": {"300 K": [146, 117, -34, null], "600 K": [157, 138, -59, null], "900 K": [154, 141, -43, null]}}, "conductivity_over_relaxation_time_1e18_per_ohm_m_s": {"300 K": [4.2, 4.4, 13, null], "600 K": [6.1, 6.3, 13, null], "900 K": [8.3, 8.5, 13, null]}, "conductivity_over_relaxation_time_by_axis_1e18_per_ohm_m_s": {"a": {"300 K": [5.1, 5.6, 18, null], "600 K": [7.3, 7.8, 17, null], "900 K": [9.8, 10, 17, null]}, "c": {"300 K": [2.3, 1.8, 4.1, null], "600 K": [3.7, 3.3, 4.2, null], "900 K": [5.5, 5.2, 4.8, null]}}, "undoped_seebeck_coefficient_microvolt_per_K": {"300 K": -10, "600 K": -22, "900 K": -26}, "undoped_seebeck_coefficient_with_scattering_by_density_of_states_microvolt_per_K": {"300 K": -88, "600 K": -69, "900 K": -62}, "undoped_seebeck_coefficient_by_axis_microvolt_per_K": {"a": {"300 K": -47, "600 K": -69, "900 K": -77}, "c": {"300 K": 148, "600 K": 159, "900 K": 155}}, "undoped_conductivity_over_relaxation_time_1e18_per_ohm_m_s": {"300 K": 4.2, "600 K": 6.1, "900 K": 8.3}, "undoped_conductivity_over_relaxation_time_by_axis_1e18_per_ohm_m_s": {"a": {"300 K": 5.1, "600 K": 7.3, "900 K": 9.7}, "c": {"300 K": 2.3, "600 K": 3.7, "900 K": 5.5}}, "undoped_carriers_of_each_sign_per_cm3": {"300 K": 1.7e+19, "600 K": 2.8e+19, "900 K": 4.4e+19}, "fermi_level_above_the_conduction_band_bottom_eV": {"300 K": [0.16, 0.17, 0.41, null], "600 K": [0.2, 0.21, 0.4, null], "900 K": [0.23, 0.24, 0.39, null]}, "conductivity_mass_in_electron_masses": {"300 K": [0.14, 0.14, 0.21, null], "600 K": [0.16, 0.16, 0.22, null], "900 K": [0.19, 0.19, 0.23, null]}, "seebeck_mass_in_electron_masses": {"300 K": [0.14, 0.14, 0.18, null], "600 K": [0.15, 0.16, 0.18, null], "900 K": [0.17, 0.17, 0.19, null]}, "highest_power_factor_over_relaxation_time_1e10_W_per_m_K2_s": {"300 K": 1.0, "600 K": 3.1, "900 K": 8.0}, "doping_at_that_power_factor_per_cm3": {"300 K": 4e+19, "600 K": 9e+19, "900 K": 3e+20}, "seebeck_coefficient_at_that_power_factor_microvolt_per_K": {"300 K": -38, "600 K": -51, "900 K": -56}, "overlap_of_these_bands_eV": 0.15}, "structure": {"cell": {"a": 5.285, "c": 3.192}, "sites": [["Zr", "1a", 0, 0, 0], ["Zr", "2d", "1/3", "2/3", 0.5], ["O", "3f", 0.4057, 0, 0]], "relaxed_in": "r²SCAN", "starting_structure": "a calculated one from the Materials Cloud three-dimensional crystals database, as copied in the data set Massive Atomic Diversity"}, "ground_state": {"method": "r²SCAN", "program": "dft", "energy_above_hull_meV_per_atom": 0, "magnetic_order": "none"}, "notes_on_the_results": {"notes": ["The bands are r²SCAN's, corrected by a fit to HSE06's own levels at 56 k-points. Near the edges the fit misses a point that is left out of it by about 1 meV, on average.", "The bands have an overlap of 0.15 eV, against an overlap of 0.39 eV in r²SCAN with spin–orbit coupling. A narrow gap or an overlap can change much with the method, and these results with it.", "Within 0.3 eV of their bottom, the conduction bands have minima at Γ (one valley).", "If the real crystal has a gap, even HSE06 may leave it too narrow or closed, since the structure was relaxed without one, which can move the bonds that set it.", "The undoped crystal's own electrons and holes change the coefficient by 10 μV/K or more up to 10¹⁹ per cm³ at 300 K, up to 10¹⁹ at 600 K and up to 10²⁰ at 900 K, and the second set's often at heavier doping and lower temperature too. Those values hang on the overlap, and on giving electrons and holes the same relaxation time.", "The undoped values hang on the overlap, and the coefficient above all on the assumption that electrons and holes have the same relaxation time.", "A null Seebeck coefficient at one doping is where the Fermi level would lie over 0.5 eV beyond the overlap, which wasn't calculated.", "The highest power factor is sought among the dopings of 10¹⁷ to 10²¹ per cm³ that give the coefficient the carriers' own sign, and leave the Fermi level within 0.5 eV of the overlap. At 900 K it is still rising at one of those limits. At 300, 600 and 900 K its coefficient is under 100 μV/K in size, so the carriers' own conduction of heat would leave a poor thermoelectric.", "The remaining notes are on the crystal's structure and ground state.", "The ground state's bands, in r²SCAN, touch or overlap only slightly, and that functional can close a real gap."]}, "run_times": {"this_property": ["r²SCAN+SOC single point with band energies, 6 runs (6 atoms, 832 k-points): from 11 s (bands at 4 k-points) to 27 s (bands at 135 k-points) on 16 vCPUs, summing to 2.0 min.", "Gaussian-process model of a hybrid's correction to the bands, 3 runs: 2 s each on 4 vCPUs (Intel Xeon), summing to 6 s.", "HSE06+SOC single point with band energies, 2 runs (6 atoms, 112 k-points, light settings): 4.1 min (bands at 18 k-points) and 5.5 min (bands at 22 k-points) on 16 vCPUs (AMD EPYC).", "BoltzTraP2, band interpolation and Boltzmann transport (6 atoms, 6 bands, 181 irreducible k-points): 28 s on 4 vCPUs (Intel Xeon).", "BoltzTraP2, band interpolation and search for valleys (6 atoms, 6 bands, 181 irreducible k-points): 25 s on 4 vCPUs (Intel Xeon).", "Together these used 3.2 vCPU-hours."]}}